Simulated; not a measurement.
{"formula": "SnP2O6", "space_group": "Cc", "property": "lattice thermal conductivity", "of": {"temperature_K": 300}, "method": {"name": "the phonons' Boltzmann equation with three-phonon, four-phonon and isotope scattering, and wave-like tunnelling between branches, on forces from r²SCAN", "program": "The DFT code, phono3py 4.13 and FourPhonon 1.3, with our own scripts for the force constants", "known_error": "In our tests near 300 K, some in PBEsol, crystals that were too anharmonic for this method or had imaginary modes came out at 0.3 to 4 times the measured value."}, "notes": ["The crystal is taken as perfectly ordered, and any mixing of its elements on one kind of site, as in a solid solution, would usually lower the conductivity, and greatly if their masses differ widely.", "An element's sites are numbered in the order in which the structure lists them.", "Wavevectors q are in the reciprocal axes of the conventional cell.", "The values leave out spin–orbit coupling.", "The remaining notes are on the crystal's structure and ground state.", "The gap in r²SCAN is typically 20 to 30% too narrow, by our tests."], "caution": "Some of these results are doubtful; see the notes after them.", "values": {"conductivity_W_per_m_K": null}, "structure": {"cell": {"a": 12.898, "b": 6.93, "c": 8.568, "beta": 126.88}, "sites": [["Sn", "4a", 0, 0.1336, 0], ["P", "4a", 0.0762, 0.3701, 0.6307], ["P", "4a", 0.2125, 0.3552, 0.4517], ["O", "4a", 0.0268, 0.1739, 0.6203], ["O", "4a", 0.1335, 0.1961, 0.3103], ["O", "4a", 0.1542, 0.4387, 0.8542], ["O", "4a", 0.1994, 0.3562, 0.6237], ["O", "4a", 0.3547, 0.3541, 0.5487], ["O", "4a", 0.4867, 0.0241, 0.4964]], "relaxed_in": "r²SCAN", "starting_structure": "a calculated one from the Open Quantum Materials Database"}, "ground_state": {"method": "r²SCAN", "program": "dft", "energy_above_hull_meV_per_atom": 27, "magnetic_order": "none"}, "notes_on_the_results": {"notes": ["The conductivity isn't settled, since the calculation gives its phonons a mean width of 16.3% of their frequencies, counting none as over 100%, which is too wide for the method, whose limit is 8%. That width may be the method's error, since the crystal has stiff bonds, with phonons up to 1329 cm⁻¹, and where such bonds swing, as in a molecular ion, this method can overstate four-phonon scattering. Without four-phonon scattering, whose calculated rates are unsure once they are so high, the mean width would be 4.6%. The fitted force constants give no imaginary phonon.", "The solution itself came to 0.77 W/(m K), as a mean over directions. That and the figures below may be far off, and count as no values. In our tests, crystals that were too anharmonic mostly came out at 0.4 to 0.9 times their measured conductivities, but CuI at 4 times. The force constants were fitted to the forces in 142 randomly displaced supercells, with Born charges found by perturbation theory with r²SCAN.", "By direction, the solution came to 0.85 W/(m K) along a, 0.72 along b and 0.90 along c, and its principal values are 0.65, 0.72 and 0.93. The lowest lies 19° from the normal to b and c.", "The heat capacity is 1.59 MJ/(m³ K). In displacements as large as classical thermal motion's, the cubic forces are 13% of the harmonic ones. The strongest bonds set that figure, which says little of a loosely held atom. Over all the modes, most of which carry little heat, the phonons' widths are on average 16.3% of their frequencies, and would be 4.6% without four-phonon scattering. Four-phonon collisions make 47% of the scattering of those that carry the heat.", "Half of the heat is carried by phonons below 139 cm⁻¹, and nine tenths below 572, in a spectrum that reaches 1329 and whose widest gap runs from 771 to 890. Half is carried by free paths of over 0.72 nm, in modes that hold 6.3% of the heat capacity. Half is carried by phonons that are faster than 1.7 km/s, and half by those that live longer than 0.45 ps. These medians follow whichever modes still carry the heat, so more scattering can raise them.", "By frequency, in steps of 100 cm⁻¹ from zero, the shares of the heat are 45, 12, 14, 8, 4, 7, 1, 2, 0 and 4%, with 3% above 1000. By branch, counted from the lowest at each wavevector, the first 6 carry 14, 16, 6, 3, 3 and 2%, and the other 48 together 57%.", "These are the 8 modes with the largest shares of the heat on this mesh of 490 wavevectors, each with its number of equivalent wavevectors, its frequency, speed and lifetime, and their joint share: branch 1 at q = (1/5, 0, −1/7), ×2, 10 cm⁻¹, 2.7 km/s, 9.6 ps, 2.6%; branch 2 at q = (0, 1/7, 1/7), ×4, 24 cm⁻¹, 3.2 km/s, 3.4 ps, 2.4%; branch 2 at q = (0, 0, 1/7), ×2, 14 cm⁻¹, 2.6 km/s, 7.9 ps, 2.1%; branch 2 at q = (1/5, 1/7, −1/7), ×4, 27 cm⁻¹, 3.3 km/s, 2.4 ps, 1.8%; branch 2 at q = (0, 1/7, 0), ×2, 14 cm⁻¹, 2.0 km/s, 9.4 ps, 1.8%; branch 1 at q = (1/5, 0, 0), ×2, 10 cm⁻¹, 1.9 km/s, 13 ps, 1.8%; branch 2 at q = (1/5, 0, −1/7), ×2, 11 cm⁻¹, 1.7 km/s, 11 ps, 1.2%; branch 1 at q = (0, 0, 1/7), ×2, 13 cm⁻¹, 1.9 km/s, 8.6 ps, 1.2%. The modes nearest Γ also stand for the longer waves that the mesh misses, so their shares, and those of the lowest frequencies, depend on the mesh. The four-phonon rates are sampled at random, so the lifetime and share of a mode that is scattered mostly that way can be far off.", "It would be 59% higher without four-phonon scattering, the same with one isotope of each element, and the same by relaxation times, which treat every collision as resisting the flow. Tunnelling between modes gives 67% of it, or 0.52 W/(m K), which is left out of the shares of the heat above. Our own correction for the longest sound waves, which phono3py's mesh samples poorly, gives 3% of the conductivity. In grains of 100 nm, whose walls scatter every phonon, it is 0.76 W/(m K), or 99% as much. That includes 0.52 W/(m K) of tunnelling, which was calculated again with the walls' scattering added to the modes' widths. Of the heat in those grains, tunnelling aside, half is carried below 154 cm⁻¹ and nine tenths below 690, and the lowest three branches carry 33%. With tunnelling, the conductivity within such a grain is 0.83 W/(m K) along a, 0.71 along b and 0.89 along c. Tunnelling isn't calculated again for the mean values without four-phonon scattering and with one isotope of each element, but is held at 0.52 W/(m K).", "By the fitted force constants, the lowest optical mode at Γ is 45 cm⁻¹, moving the atoms mostly along b, with 51% of its kinetic energy on Sn, 38% on O (15% on O1) and 11% on P; and the lowest mode of the waves that double the cell, at the zone-boundary point q = (1, 0, 0), is 21 cm⁻¹, with 47% of its kinetic energy on Sn, 34% on O (10% on O2) and 19% on P. Under 40 cm⁻¹ the fit can be off by tens of cm⁻¹, and can hide a weak instability. A mode can be low because its atoms are heavy, so these shares needn't show which atom is held most loosely.", "At 300 K its phonons are strongly damped. Heat then also shifts their frequencies, which is left out, and can change the value by a third or more. The widths and the four-phonon share may be too high, and the conductivity too low, since the crystal has stiff bonds, with phonons up to 1329 cm⁻¹, and where such bonds swing, as in a molecular ion, this method can overstate four-phonon scattering.", "A separate calculation of its harmonic spectrum, by frozen waves, found no imaginary mode at its own wavevectors.", "The remaining notes are on the crystal's structure and ground state.", "Another structure of this formula, one from the Materials Project in space group Pbca, lies 12 meV per atom below the crystal."]}, "run_times": {"this_property": ["Drawing of randomly displaced supercells: 3 s on 4 vCPUs (AMD EPYC).", "r²SCAN single point, 92 runs: from 5 s (72 atoms, 4 k-points) to 30 s (90 atoms, 2×2×2 k-mesh) on 16 vCPUs, summing to 17 min.", "r²SCAN single point, 54 runs: from 9 s (54 atoms, 4 k-points) to 17 s (72 atoms, 2 k-points) on 4 vCPUs, summing to 11 min.", "r²SCAN DFPT permittivity and Born charges with their ground state (18 atoms, 36 k-points, further k-points of its own for the field's response): 9 s on 16 vCPUs (AMD EPYC).", "phono3py and FourPhonon, phonon Boltzmann transport with three-phonon scattering and randomly sampled four-phonon processes, after a fit of force constants to given forces (18 atoms, 490 three-phonon q-points): 13 min on 16 vCPUs (Intel Xeon).", "Together these used 9.0 vCPU-hours."]}}